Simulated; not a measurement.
{"formula": "Ca3Au2Al3", "space_group": "Pnma", "property": "relaxed structure and formation energy", "method": {"name": "r²SCAN", "program": "our DFT code", "known_error": "On alloys and other crystals with few anions or none in our tests, it missed measured formation enthalpies by 0.05 eV per atom and volumes by 1.5% on average. Its competing phases and elements may have used any of our builds. Put on one zero, their energies agreed within 0.13 meV per atom in nine of ten, but about one magnetic run in fifty ended in another state."}, "notes": ["A learned potential took the relaxation's first steps, and DFT finished it. No distortion of lower symmetry was looked for, except any that an order of spins or orbitals brings, so the crystal may be unstable against one.", "The values with spin–orbit coupling rest on a further run, with no atom moved. All the others leave it out. In our tests on six compounds, our DFT code and VASP differed by 0.01 eV per atom on average in the coupling's effect on the formation energy.", "The hull is built from a list of measured and predicted phases of these elements, in the same method. Most of those were relaxed by a learned potential and then loosely by DFT, which in a few left the potential's cell as it was.", "In our tests the cohesive energies of 22 transition metals missed by 0.4 eV per atom on average, and a compound carries its elements' errors in proportion.", "The states at the Fermi level are averaged over about 0.1 eV.", "A label such as Ca1 counts that element's sites, in the structure's order.", "The formation energy is relative to fcc Ca, fcc Au and fcc Al.", "Our list of phases has no other structure of this formula, so none was compared."], "structure": {"cell": {"a": 8.226, "b": 15.498, "c": 5.863}, "sites": [["Ca", "4c", 0.1878, 0.25, 0.1173], ["Ca", "8d", 0.0401, 0.1097, 0.6159], ["Au", "8d", 0.1063, 0.6056, 0.8836], ["Al", "4c", 0.3435, 0.25, 0.6038], ["Al", "8d", 0.1804, 0.0362, 0.1159]], "relaxed_in": "r²SCAN", "before_relaxation": {"source": "a calculated one from the Alexandria database", "space_group": "Pnma", "cell": {"a": 8.29, "b": 15.559, "c": 5.877}, "sites": [["Ca", "4c", 0.1859, 0.25, 0.1178], ["Ca", "8d", 0.0399, 0.11, 0.6154], ["Au", "8d", 0.1038, 0.6064, 0.8836], ["Al", "4c", 0.3399, 0.25, 0.6097], ["Al", "8d", 0.1824, 0.0358, 0.1151]]}}, "values": {"formation_energy_eV_per_atom": -0.571, "energy_above_hull_meV_per_atom": 71, "cohesive_energy_eV_per_atom": 3.55, "band_gap_eV": 0.0, "states_at_fermi_level_per_eV_per_atom": 0.58, "unenhanced_sommerfeld_coefficient_mJ_per_K2_per_mol_of_atoms": 1.37, "density_g_per_cm3": 5.29, "volume_Å3_per_atom": 23.36, "magnetic_order": "none", "formation_energy_with_spin_orbit_eV_per_atom": -0.594, "band_gap_with_spin_orbit_eV": 0.0, "states_at_fermi_level_with_spin_orbit_per_eV_per_atom": 0.57, "dimensions_of_bonding": 3, "is_polar": false, "nearest_neighbours_Å": {"Au–Al": 2.59, "Ca–Al": 3.12, "Ca–Au": 3.17}, "neighbours": {"Ca1": "5 Al at 3.12 to 3.31 Å, 4 Au (2 at 3.21 and 2 at 3.30 Å) and 6 Ca (2 at 3.84, 2 at 3.85 and 2 at 3.87 Å)", "Ca2": "3 Au (2 at 3.17 and 1 at 3.21 Å), 7 Al at 3.17 to 3.45 Å and 4 Ca at 3.72 to 3.87 Å [1 more Au at 3.73 Å]", "Au": "4 Al (2 at 2.59, 1 at 2.62 and 1 at 2.66 Å) and 5 Ca (2 at 3.17, 2 at 3.21 and 1 at 3.30 Å)", "Al1": "2 Au at 2.62 Å (118° apart) and 7 Ca at 3.12 to 3.31 Å", "Al2": "3 Au (2 at 2.59 and 1 at 2.66 Å), 6 Ca at 3.23 to 3.45 Å and 3 Al (2 at 3.34 and 1 at 3.45 Å)"}, "shortest_distances_of_other_pairs_Å": {"Au–Au": 3.96}, "lowest_mixture_of_other_formulas": [{"formula": "CaAuAl", "space_group": "Pnma", "share_of_atoms": 0.562, "formation_energy_eV_per_atom": -0.752, "structure_is_from": "the Materials Project"}, {"formula": "CaAl2", "space_group": "Fd-3m", "share_of_atoms": 0.281, "formation_energy_eV_per_atom": -0.363, "structure_is_from": "the Materials Project"}, {"formula": "Ca3Au2", "space_group": "R-3", "share_of_atoms": 0.156, "formation_energy_eV_per_atom": -0.747, "structure_is_by_analogy": true}], "energy_above_that_mixture_meV_per_atom": 71}, "notes_on_the_results": {"notes": ["No moments survive from a start with parallel spins."]}, "run_times": {"relaxation_and_ground_state": ["The learned potential PET-MAD, first guess at the structure, which DFT may not use (32 atoms): 18 s on 4 vCPUs (AMD EPYC).", "Our DFT code, r²SCAN single point (32 atoms, 12 k-points, spin-polarised): 1.7 min on 4 vCPUs (Intel Xeon).", "Our DFT code, r²SCAN single point, 3 runs (32 atoms): from 16 s (48 k-points, light settings) to 46 s (120 k-points) on 16 vCPUs (Intel Xeon), summing to 91 s.", "Our DFT code, r²SCAN relaxation (32 atoms, 60 k-points, 5 steps): 59 s on 16 vCPUs (Intel Xeon).", "Our DFT code, r²SCAN single point with band energies (32 atoms, 60 k-points, bands at 84 k-points): 2.0 min on 16 vCPUs (Intel Xeon).", "Our DFT code, r²SCAN single point with density of states (32 atoms, 30 k-points, 240-point k-mesh for the density of states): 56 s on 16 vCPUs (Intel Xeon).", "Our DFT code, r²SCAN+SOC single point with density of states (32 atoms, 30 k-points, 240-point k-mesh for the density of states): 2.8 min on 16 vCPUs (Intel Xeon).", "Together these used 2.3 vCPU-hours."]}}